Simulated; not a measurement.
{"film": "amorphous Sn–Zn oxide (Sn:Zn = 1:1)", "defect": "an oxygen vacancy", "series": "Oxygen vacancies in amorphous Sn–Zn oxide (Sn:Zn = 1:1), from site to site", "method": "Plane-wave PAW DFT in our DFT code, at the one k-point (¼, ¼, ¼) and at the film's own fixed lattice. r²SCAN found the structures, with the middle of a smooth cutoff at 330 eV in the searches and then at 540 eV. HSE06, DD-PBE0 and HISS are single points at those structures, at 510 eV. DD-PBE0 has 1/ε∞ = 0.263 of exact exchange, by the film's calculated ε∞, and HISS is a double range-separated hybrid. An even number of electrons was relaxed without spin, and then tested for a lower magnetic state in r²SCAN, but in the hybrids only at saddles with a narrow gap. \"HSE06, relaxed\" is no single point, but has each structure converged again in HSE06. At each charge DFT relaxed starting structures about the site, and for a full shell that stayed there a learned potential proposed more. The lowest form at the site was taken, which needn't be the lowest in the cell. Where hops were searched, it then settled, step by step, into any lower minimum that it reaches with its electrons kept, either over less than 0.2 eV or, if that minimum is no hop away, by a way no higher than its lowest hop. Values are for the settled form unless they say otherwise. A vacancy lies at that O site of the perfect film which is left over when all O are matched to those by the least movement, so it can move while trapped electrons stay on some of the same metals. An ionised one often settles at another site, and its main level then includes that move. Annealing, which wasn't done, would let an ionised one find lower sites and the glass close up further about it, and so raise its levels. Where no other start held two electrons, some moved metals or an O by 1 to 3 Å to make room for them, and how fast such a form arises is unknown. A formation energy has the Fermi level at the conduction edge, counts O from ½O₂ and H from ½H₂ at rest, and has Kumagai and Oba's correction for a charge's images. A level (q/q′) is the Fermi level at which those charges tie. Levels are counted from the same method's conduction edge in the perfect cell, with its atoms at rest, so a negative one is in the gap and a positive one in the band. That edge is at Γ, from a 2×2×2 mesh. Electrons that spread over more than a quarter of the atoms are the band's, and give no value. Atoms' shares and charges, lengths and harmonic wavenumbers are r²SCAN's. A free energy adds the ideal gas and three modes for each atom that comes or goes, and no other change in the film's vibrations or edges. To see whether the glass itself had relaxed, each full shell's form was undone, with any missing O put back in the best of up to 25 holes. A form one hop away wasn't, and may include such a gain. It's the end of one of the lowest few hops, and others may end lower. A metal counts as bonded to O and to H within 2.6 and 2.35 Å for Sn and 2.5 and 2.25 Å for Zn. A bond to O is broken or made if it passes that by 0.15 Å on both sides. Coordinates are in Å from the O, the vacant site, the H or the middle of two H.", "film's_making": "The film is modelled by 6 cubic and periodic cells of 155 atoms, with no surface and no hydrogen of their own. They're fully oxidised (Sn at +4, Zn at +2), so no cation dopes them, and they have no carriers. A learned potential cooled each from a melt, at 30 K/ps from 1,900 to 700 K, at no pressure. Its cations began mixed at random, and cells so small can't show whether they would separate. r²SCAN relaxed the cells to zero pressure, though a cube keeps a shear stress, mostly of 1 to 2 GPa, and aged them: it put a vacancy (neutral, and +2) or a proton at each O, or a hydride beside each metal atom, relaxed, undid that and relaxed again, and kept forms that were over 0.04 eV lower with no O–O or metal–metal bond. A wider search can still find lower ones. A sputtered or ALD film isn't made so, and its structure may differ.", "known_errors": "A random sample of defects was repeated, across some tens of amorphous oxides of In or Sn with various other cations. At the same structures, 34 r²SCAN levels differed in VASP by 0.03 eV, and 70 formation energies by 0.05 (root mean squares; 2 and 4% of the gap). From each method's conduction edge, 136 levels lay on average 0.53 eV higher in r²SCAN than in the RPA with G₀W₀'s edge, and 0.38 higher in HSE06 (20 and 14% of G₀W₀'s gap). DD-PBE0's and HISS's differed from the RPA's by 2 and 4% of it (root mean squares), though their gaps are 19 and 23% wider. None of those was a one-electron level, or that of a hydroxyl's own search. The following tests are of the same methods in amorphous In–Ga–Zn oxides, and not in this film. At 34 sites r²SCAN's search was repeated with twice the effort and another seed. Of their 60 forms, 49 kept their energy within 0.05 eV. Seven came out lower, by up to 0.4 eV (about 30% of r²SCAN's gap), and four higher, by up to 0.75. Forms in five compositions were relaxed again in cells eight times as large, in r²SCAN at the lower cutoff and with no new search. Some bare vacancies then gave their electrons to the band, and fell by 0.4 to 1.5 eV (30% of r²SCAN's gap or more), so the small cell can hold forms that a film wouldn't. They were all three neutral ones whose filled level lay within 0.3 eV of the conduction edge, three of 13 from there to 0.7, and seven of nine at +1 within 0.6, but none of 13 deeper forms. With electrons kept at the defect, 39 levels moved by 0.05 eV (root mean square; 4% of that gap), and 81 formation energies by 0.06, but 20 others, in which more than five atoms move over 0.5 Å, by 0.18 (15%). Where the ionised vacancy barely stays at its site, how far it settles depends on the search. ", "lab_check": "Nothing that this method gives for defects in this film has been checked against measurements. Against six measured amorphous oxides with Sn or Mg, HSE06's gaps were on average 31% too narrow, and HISS's and DD-PBE0's 12 and 15% off (root mean squares). What follows is of the same method in oxides of In, Ga and Zn alone. We found no measured thermodynamic level or formation energy of this defect in an amorphous film, so those and their trends with composition are unchecked. In crystalline ZnO, each method makes the vacancy deep, with no stable +1 charge, as is observed. Its filled level's depth there was 32% (1.0 eV) less than its absorption peak's energy in HSE06, which misses our bar of 0.8 eV, and 9 to 11% less in DD-PBE0 and HISS. With no bar set, 53 neutral vacancies' filled levels in amorphous InGaZnO₄ were compared with the mean optical depths of states in two sorts of transistor, which were put down to vacancies only by comparison with DFT. On average HSE06's were 17 and 31% too shallow, DD-PBE0's 36 and 13% too deep, and HISS's within 15%. HSE06's gap of amorphous InGaZnO₄ is 21% under measured ones, and DD-PBE0's and HISS's are 8 to 9% over.", "cell": {"atoms": "Sn31 Zn31 O93", "side_Å": 12.45, "film's_density_g/cm³": 6.2}, "site": "cell 3, site 87 (Sn2Zn), an O that was chosen at random, apart from its cell's others, but its defect then led to a lower form of the cell, in which it needn't be a typical one", "that_O_in_the_perfect_film": {"its_metals_(and_how_many_O_each_has)": "Sn at 2.01 Å (5 O), Sn at 2.05 Å (5 O), Zn at 2.13 Å (4 O)", "Bader_charge_e": -1.28, "electron's_potential_energy_over_the_mean_at_O_eV": 0.31, "atoms_within_3.5_Å_xyz": "O 0.00 0.00 0.00; Sn -0.38 -1.41 -1.38; Sn -0.07 0.11 2.04; Zn -0.44 1.71 -1.20; O -0.58 0.28 -2.54; O 1.74 0.90 1.92; O -2.33 1.45 -0.67; O -2.06 0.30 2.07; Zn 3.00 0.19 0.59; O -0.91 -2.93 -0.14; O 0.40 -1.73 2.58; O 2.60 -1.75 0.27; O 2.81 1.12 -1.12; O 1.22 -2.11 -2.33"}, "cell's_gap_eV": {"r²SCAN": 1.15, "HSE06": 2.28, "DD-PBE0": 3.11, "HISS": 3.21, "HSE06, relaxed": 2.36}, "calculated_static_permittivity_in_the_correction": 13.5, "charges": [{"charge": "+2", "starting_structures": "24, of which 1 went to another place or bonding", "film's_change": {"furthest_move": "Zn by 0.72 Å", "move_over_0.5_Å": "1 Zn", "bonds_made": "2 Zn–O"}, "atoms_within_3.5_Å_xyz": "Sn -0.40 -1.56 -1.61; Sn -0.03 0.17 2.39; O -0.42 0.27 -2.35; O 1.65 0.93 1.79; O -2.22 1.30 -0.67; O -1.91 0.19 1.89; O -0.75 -2.65 -0.02; Zn -0.75 2.17 -1.67; O 2.51 -1.70 0.24; Zn 3.11 0.18 0.58; O 2.80 1.11 -1.10; O 0.45 -1.70 2.69; O 1.26 -2.16 -2.43", "formation_energy_eV": {"r²SCAN": 2.9, "HSE06": 3.07, "DD-PBE0": 3.81, "HISS": 4.11, "HSE06, relaxed": 3.15}, "of_which_the_images'_correction_in_r²SCAN_eV": 0.43, "a_lower_form_one_hop_away": {"hop": "the vacancy moves", "barrier_in_r²SCAN_eV": 0.62, "formation_energy_eV": {"r²SCAN": 2.27, "HSE06": 2.52, "DD-PBE0": 3.27, "HISS": 3.68, "HSE06, relaxed": 2.6}}}, {"charge": "+1", "starting_structures": "6", "trapped_electrons": {"of_the_highest_filled_level": "Sn with 4 O has 33% (and gains 0.52 e)"}, "film's_change": {"furthest_move": "Zn by 0.73 Å", "move_over_0.5_Å": "1 Zn", "bonds_made": "2 Zn–O"}, "trapped_electrons'_Kohn–Sham_level_eV": {"r²SCAN": -0.46, "HSE06": -0.97, "DD-PBE0": -1.72, "HISS": -1.52, "HSE06, relaxed": -1.04}, "formation_energy_eV": {"r²SCAN": 2.96, "HSE06": 2.99, "DD-PBE0": 3.38, "HISS": 3.72, "HSE06, relaxed": 3.04}, "of_which_the_images'_correction_in_r²SCAN_eV": 0.11}, {"charge": "0", "starting_structures": "37", "trapped_electrons": {"of_the_highest_filled_level": "Sn with 4 O has 27% (and gains 0.87 e), Sn with 4 O has 8% (and gains 0.30 e)", "closest_of_those_metals": "Sn–Sn at 3.35 Å, against 3.76 in the perfect film"}, "film's_change": {"furthest_move": "Zn by 0.84 Å", "move_over_0.5_Å": "2 Zn and 2 O", "bonds_broken": "1 Sn–O and 1 Zn–O", "bonds_made": "4 Zn–O"}, "atoms_within_3.5_Å_xyz": "Sn -0.34 -1.17 -1.04; Sn -0.06 0.04 2.07; O -0.39 0.41 -2.51; O 1.69 0.88 1.78; O -2.22 1.23 -0.67; Zn -0.71 2.16 -1.74; O -2.04 0.28 2.14; Zn 3.08 0.16 0.55; O 2.58 -1.76 0.30; O 0.39 -1.79 2.60; O 1.10 -2.08 -2.22; O -0.96 -3.09 -0.18; O 2.87 1.13 -1.12", "trapped_electrons'_Kohn–Sham_level_eV": {"r²SCAN": -0.71, "HSE06": -1.29, "DD-PBE0": -2.04, "HISS": -1.82, "HSE06, relaxed": -1.31}, "formation_energy_eV": {"r²SCAN": 2.9, "HSE06": 2.7, "DD-PBE0": 2.73, "HISS": 3.11, "HSE06, relaxed": 2.69}}], "level_(+2/0)_from_the_conduction_edge_eV": {"r²SCAN": 0.0, "HSE06": -0.19, "DD-PBE0": -0.54, "HISS": -0.5, "HSE06, relaxed": -0.23}, "that_level_with_the_lower_forms_one_hop_away_eV": {"r²SCAN": 0.32, "HSE06": 0.09, "DD-PBE0": -0.27, "HISS": -0.28, "HSE06, relaxed": 0.05}, "stable_charge_at_the_conduction_edge,_before_any_hop": {"r²SCAN": "0", "HSE06": "0", "DD-PBE0": "0", "HISS": "0", "HSE06, relaxed": "0"}, "those_methods_agree_on_it": true, "levels_with_every_charge_at_the_chosen_site_eV": {"(+2/+1)": {"r²SCAN": 0.06, "HSE06": -0.08, "DD-PBE0": -0.43, "HISS": -0.39, "HSE06, relaxed": -0.11}, "(+1/0)": {"r²SCAN": -0.06, "HSE06": -0.3, "DD-PBE0": -0.65, "HISS": -0.62, "HSE06, relaxed": -0.35}}, "correlation_energy_U_there,_the_second_electron's_level_less_the_first's_eV": {"r²SCAN": -0.13, "HSE06": -0.22, "DD-PBE0": -0.22, "HISS": -0.23, "HSE06, relaxed": -0.23}, "notes": ["Adding this defect and undoing it lowered the cell by 0.96 eV in r²SCAN, so the search began again from the lower cell, in which the chosen O may have moved, and all values are counted from that.", "At charge +1, in r²SCAN, the highest filled level lies over the conduction edge or within 0.6 eV of it, so in a larger cell the band may take its electrons.", "In r²SCAN, HSE06 and relaxed HSE06, the other charge is the stable one after that hop."], "note_on_the_runs": "A run of rough relaxations has up to four, with the time of all and the steps of the longest.", "run_times": ["rough r²SCAN relaxations of a search, in our DFT code, 85 runs (154 to 155 atoms): 66 to 1,643 s each on 4 vCPUs (AMD EPYC, Intel Xeon).", "relaxations with a learned potential, and not DFT, 6 runs (154 atoms): 4 to 8 s each on one shared H100.", "r²SCAN relaxation and single point, in our DFT code, 8 runs (154 to 155 atoms): 153 to 666 s each on 8 vCPUs (AMD EPYC, Intel Xeon).", "single points in HSE06, DD-PBE0, HISS, with the search for lower states, in our DFT code, 4 runs (154 to 155 atoms): 37 to 137 s each on one H100.", "HSE06 relaxation and single point, in our DFT code, 4 runs (154 to 155 atoms): 22 to 54 s each on one H100.", "the molecule O₂ in each method, in our DFT code (2 atoms): 215 s on 8 vCPUs (AMD EPYC).", "r²SCAN force constants by finite differences, in our DFT code (155 atoms): 227 s on 8 vCPUs (AMD EPYC).", "single points in r²SCAN, HSE06, DD-PBE0, HISS, with the search for lower states, in our DFT code (155 atoms): 111 s on one H100.", "single points in HSE06, with the search for lower states, in our DFT code (155 atoms): 37 s on one H100."]}